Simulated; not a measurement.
{"formula": "ScInSn", "space_group": "P2_1/c", "property": "plasma frequency and Fermi velocity", "method": {"name": "r²SCAN", "program": "The DFT code and BoltzTraP2 26.3.1", "known_error": "In our tests on 28 metals, its plasma frequencies missed the measured ones by 13% in the median and were mostly too high, most of all in the magnets Fe and FeSn, at 1.7 and 2.6 times the measured."}, "notes": ["BoltzTraP2 interpolated the bands from 1505 irreducible k-points. The sums over the Fermi surface are at 300 K, without spin–orbit coupling. The plasma frequency is Drude's, unscreened. All electrons are taken to have one mean free path λ, which isn't calculated. Correlations that make electrons heavier are left out."], "values": {"plasma_frequency_eV": 3.2, "rms_fermi_velocity_1e5_m_per_s": 5.11, "resistivity_times_mean_free_path_1e-16_ohm_m2": 26.6, "lowest_plasma_frequency_eV": 2.94, "highest_plasma_frequency_eV": 3.53, "resistivity_times_mean_free_path_along_best_axis_1e-16_ohm_m2": 21.9, "resistivity_times_mean_free_path_along_worst_axis_1e-16_ohm_m2": 30.0}, "structure": {"cell": {"a": 8.372, "b": 5.924, "c": 6.161, "beta": 110.59}, "sites": [["Sc", "4e", 0.1625, 0.1155, 0.1987], ["In", "4e", 0.4834, 0.2033, 0.6391], ["Sn", "4e", 0.1601, 0.6124, 0.1952]], "relaxed_in": "r²SCAN", "starting_structure": "a calculated one from the Alexandria database"}, "ground_state": {"method": "r²SCAN", "program": "dft", "energy_above_hull_meV_per_atom": 54, "magnetic_order": "none"}, "notes_on_the_results": {"notes": ["The plasma frequency is 3.53 eV at 5° from the normal to the ab plane, 3.11 along b and 2.94 at 5° from a, with a root mean square of 3.20. On their own k-mesh, these sums have 0.36 states per eV and atom at the Fermi level.", "The resistivity times λ is 21.9 × 10⁻¹⁶ Ω m² at 5° from the normal to the ab plane, 29.8 at 5° from a and 30.0 along b, with a harmonic mean of 26.6.", "The remaining notes are on the crystal's structure and ground state.", "Another structure of this formula, one from Alexandria in space group Cmcm, lies 43 meV per atom below the crystal."]}, "run_times": {"this_property": ["r²SCAN single point with band energies, 7 runs (12 atoms, 160 k-points): from 18 s (bands at 78 k-points) to 1.7 min (bands at 1,505 k-points) on 16 vCPUs, summing to 5.3 min.", "BoltzTraP2, band interpolation and Boltzmann transport, 4 runs (12 atoms): from 5 s (6 bands, 78 irreducible k-points) to 17 s (7 bands, 1,505 irreducible k-points) on 4 vCPUs (AMD EPYC), summing to 35 s.", "Together these used 88 vCPU-minutes."]}}